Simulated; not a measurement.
{"formula": "POBr3", "space_group": "Pnma", "property": "relaxed structure and formation energy", "method": {"name": "r²SCAN+rVV10", "program": "dft", "known_error": "On crystals of molecules or chains in our tests, it missed measured formation enthalpies by 0.07 eV per atom and volumes by 3% on average. Its competing phases and elements may have used any of our builds. Put on one zero, their energies agreed within 0.13 meV per atom in nine of ten, but about one magnetic run in fifty ended in another state."}, "notes": ["A learned potential took the relaxation's first steps, and DFT finished it. No distortion of lower symmetry was looked for, except any that an order of spins or orbitals brings, so the crystal may be unstable against one.", "The hull is built from a list of measured and predicted phases of these elements, in the same method. Most of those were relaxed by a learned potential and then loosely by DFT, which in a few left the potential's cell as it was.", "The cohesive energy is relative to free atoms, and not to free molecules.", "A label such as Br1 counts that element's sites, in the structure's order.", "In a crystal of molecules, the gap in r²SCAN+rVV10 was typically 35 to 45% narrower than by G₀W₀ in our tests."], "values": {"formation_energy_eV_per_atom": -0.852, "energy_above_hull_meV_per_atom": 3, "cohesive_energy_eV_per_atom": 3.02, "band_gap_eV": 3.51, "gap_is_direct": false, "least_direct_gap_eV": 3.56, "density_g_per_cm3": 3.49, "volume_Å3_per_atom": 27.25, "magnetic_order": "none", "dimensions_of_bonding": 0, "is_polar": false, "nearest_neighbours_Å": {"P–O": 1.47, "P–Br": 2.17}, "neighbours": {"P": "1 O at 1.47 Å and 3 Br (1 at 2.17 and 2 at 2.18 Å)", "O": "1 P at 1.47 Å", "Br1": "1 P at 2.17 Å", "Br2": "1 P at 2.18 Å"}, "lowest_mixture_of_other_formulas": [{"formula": "PBr5", "space_group": "Pbcm", "share_of_atoms": 0.72, "formation_energy_eV_per_atom": -0.347, "structure_is_from": "the Materials Project"}, {"formula": "P2O5", "space_group": "Pnma", "share_of_atoms": 0.28, "formation_energy_eV_per_atom": -2.163, "structure_is_from": "the Materials Project"}], "energy_above_that_mixture_meV_per_atom": 3}, "measured": ["Measured at an unlisted temperature: a = 9.467 Å, b = 9.938 Å and c = 6.192 Å (Templeton and Templeton, Acta Crystallographica B 27, 1678, 1971; COD 2106216). The relaxed volume is 6.5% smaller. In the measured cell, the relaxed fractional coordinates put every atom within 0.20 Å of its measured place.", "The measured melting point is 329 K (quoted by Wikipedia).", "Measured on POBr3 (phase not stated): density 3.428 g/cm³ (90 K).", "Measured on POBr3 (phase not stated): density 3.342 g/cm³ (194 K).", "Measured: formation enthalpy -458.6 kJ/mol (298.15 K).", "Measured: formation enthalpy -109.6 kcal/mol (298 K).", "Measured: volume 29.13 Å³/atom (diffraction)."], "structure": {"cell": {"a": 9.135, "b": 9.71, "c": 6.143}, "sites": [["P", "4c", 0.1954, 0.25, 0.1316], ["O", "4c", 0.3406, 0.25, 0.0292], ["Br", "4c", 0.0186, 0.25, 0.8949], ["Br", "8d", 0.1574, 0.0716, 0.3389]], "relaxed_in": "r²SCAN+rVV10", "before_relaxation": {"source": "a measured one from the Crystallography Open Database", "space_group": "Pnma", "cell": {"a": 9.467, "b": 9.938, "c": 6.192}, "sites": [["P", "4c", 0.1898, 0.25, 0.1201], ["O", "4c", 0.326, 0.25, 0.006], ["Br", "4c", 0.0199, 0.25, 0.8904], ["Br", "8d", 0.1531, 0.079, 0.3201]]}}, "notes_on_the_results": {"notes": ["Its volume ends 6% smaller than in the measured structure from which it began. The calculation leaves out thermal and zero-point expansion.", "The strongest bonds, judged by their lengths, form separate POBr₃ groups, and the shortest contact between those is O–Br at 3.07 Å.", "The formation energy is relative to black P (measured enthalpies usually start from red P or else from white P, which lies higher), O₂ molecules and solid Br₂.", "No other structure of this formula was found to lie lower.", "No moments survive from a start with parallel spins.", "The band gap is indirect, from a point near k = (0, 0, 0.26) to Γ. At their nearest, the two edges' k-points lie 0.27 Å⁻¹ apart. The least direct gap lies at a point near k = (0, 0, 0.33). Here k is in the reciprocal axes of the conventional cell."]}, "run_times": {"relaxation_and_ground_state": ["r²SCAN+rVV10 single point (20 atoms, 16 k-points, spin-polarised): 30 s on 4 vCPUs (Intel Xeon Platinum 8488C).", "r²SCAN+rVV10 relaxation, 2 runs (20 atoms): 14 s (72 k-points, 2 steps) and 2.1 min (16 k-points, 7 steps) on 4 vCPUs (AMD EPYC).", "r²SCAN+rVV10 single point with band energies, 2 runs (20 atoms, 16 k-points): 9 s (bands at 19 k-points) and 12 s (bands at 58 k-points) on 16 vCPUs (AMD EPYC).", "Together these used 17 vCPU-minutes."]}}